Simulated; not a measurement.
{"formula": "V(PO4)F", "space_group": "P-1", "property": "magnetic ground state among collinear orders", "method": {"name": "r²SCAN+U (U = 1 eV on V)", "program": "dft", "known_error": "On oxides and halides with a U in our tests, it told rightly whether a magnet has a net moment or is an antiferromagnet in 158 of 184, missed measured ordered moments by 0.3 μB on average, and gave an order to 10 of 11 that really have none. Its competing phases and elements may have used any of our builds. Put on one zero, their energies agreed within 0.13 meV per atom in nine of ten, but about one magnetic run in fifty ended in another state."}, "notes": ["The moments are spins alone, and a site's is that within a sphere whose radius is about 0.4 of its atom's shortest bond.", "A label such as V1 counts that element's sites, in the structure's order.", "A U can give moments to a compound with one d electron that really has none, as it does the metal SrVO₃, and VO₂, whose ions really pair."], "caution": "Some of these results are doubtful; see the notes after them.", "structure": {"cell": {"a": 4.774, "b": 4.93, "c": 7.575, "alpha": 106.74, "beta": 91.8, "gamma": 113.82}, "sites": [["V", "1a", 0, 0, 0], ["V", "1b", 0, 0, 0.5], ["P", "2i", 0.3925, 0.7442, 0.196], ["O", "2i", 0.2409, 0.0863, 0.7707], ["O", "2i", 0.2524, 0.7943, 0.0315], ["O", "2i", 0.2762, 0.859, 0.3699], ["O", "2i", 0.2997, 0.3865, 0.1469], ["F", "2i", 0.2264, 0.3877, 0.519]], "relaxed_in": "r²SCAN+U (U = 1 eV on V)", "starting_structure": "a calculated one from the Alexandria database"}, "values": {"magnetic_order": "ferromagnetic", "kind_of_order_is_decided_in_this_method": false, "net_moment_μB_per_formula_unit": 1.0, "magnetisation_T": 0.15, "site_moments_μB": {"V1": 0.83, "V2": 0.74, "O4": -0.03, "F": -0.04}, "list_of_orders": [{"order": "parallel spins", "energy_meV_per_magnetic_atom": 0}, {"order": "spins opposed in all of the V1–V2 pairs at 3.79 Å, none of the V1–V1 pairs at 4.77 Å and all at 4.93 Å", "energy_meV_per_magnetic_atom": 0.1}, {"order": "spins opposed in half of the V1–V2 pairs at 3.79 Å, none of the V1–V1 pairs at 4.77 Å and none at 4.93 Å", "energy_meV_per_magnetic_atom": 0.3}]}, "ground_state": {"method": "r²SCAN+U", "program": "dft", "energy_above_hull_meV_per_atom": 86}, "notes_on_the_results": {"notes": ["By their coarse meshes of k-points, the list's energies can be several meV off.", "The lowest orders that were compared lie within 1 meV per magnetic atom of each other, so in this method the crystal would order only below about 10 K, if at all, unless other pairs of spins couple more strongly.", "The crystal lies 86 meV per atom above another structure of this formula, one from the Materials Project in space group C2/c.", "The magnetic order is undecided, since the lowest states are too close to rank with confidence. One of them has opposed spins and no net moment, and the values are for another.", "This is the lowest state found from 13 collinear starts. The list's distances and energies, per V, are from rougher runs with fewer k-points, on the structure relaxed from parallel spins. With the full k-points, and relaxed only where that promised a gain, the best other state lies 0.1 meV per V higher. The gap depends on the order: in r²SCAN+U and on the same k-points, another state, with opposed spins and no net moment, has a gap that is 0.19 eV wider. In the rougher runs, an opposed order at +0.5 meV per V has a gap in r²SCAN+U that is 0.25 eV wider than parallel spins'. The list leaves out further states, from +0.3 up.", "The electrons with a U may settle in several states, and this is the lowest that a search found in this cell."]}}